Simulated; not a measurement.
{"subject": "Diffusion of Cl in place of Cu, with one Cu vacancy, along the coincidence interface of Al-terminated θ-CuAl2(001) with O-terminated α-quartz SiO2(0001)", "series": ["Vacancies, alone or with a guest, diffusing along the coincidence interface of Al-terminated θ-CuAl2(001) with O-terminated α-quartz SiO2(0001), in which the moving element changes", "Diffusion of Cl in place of Cu, with one Cu vacancy, along interfaces of CuAl2 (θ phase), in which the liner or cap changes"], "method": "Plane-wave PAW r²SCAN, at a cutoff of 540 eV, with no spin–orbit coupling, zero-point energy, tunnelling or entropy. The periodic cell has 175 sites and one defect, 8.5 Å from its images. Its size is fixed, as are the atoms at its second interface, 12.2 Å away through the CuAl2 and 10.4 Å on the other side. The perfect crystal's cell has 96 sites, and meshes that are about as dense. A learned potential proposed the defect's forms and the hops between them, some of several atoms at once, from 4.5 Å into the CuAl2, where heights are negative, to 1.0 Å beyond the interface. The guest wasn't tried on the sites of the SiO2 or inside that, where it may lie lower. An optimiser of ours then relaxed on r²SCAN's forces the forms that might be lowest, and the forms and saddles of the lowest routes, aiming at 0.03 eV/Å, on 4 k-points and with a Gaussian smearing of 0.25 eV. Those runs had no spin. It passed by those of the host's hops that the potential, corrected by the case's DFT results, put about 0.3 eV or more under their route's top. For some lesser hop it found only a path that stays under the route's top, and no saddle. Hops in which atoms pass from site to site in a ring round the cell, or that take an antisite about half its width from the rest of the defect, were left out. Each relaxed hop was traced from end to end, in steps that move no atom by more than about 1 Å, so a short one may have no points but its ends and its top. No frequencies were calculated. Each energy is a single point on 22 k-points, with a search for lower electronic states, extrapolated from a smearing of 0.15 eV. There the program solves a few k-points and interpolates to the rest, and the search's trials take a coarser mesh. The other methods are such single points on r²SCAN's deciding structures, on 22 k-points, scaled to their own volume of CuAl2: PBEsol (510 eV, lengths × 1.0011) and RPBE (510 eV, lengths × 1.0199). Lengths, charges and moments are r²SCAN's. A route is a chain of hops that carries Cl on without end, at least partly along the named direction, and its migration barrier is its highest point over that defect's lowest form. A guest and its vacancy or extra atom travel together, within about half the cell's width, so routes on which they part are left out. Of the host's atoms only Cu was sent from site to site, so forms and routes with antisites weren't sought, though any that turned up count. They could raise or lower the barrier. Each migration barrier counts from the lowest state in its own cell, so where the interface binds the mover it can have a higher one than the crystal and still carry more.", "known_errors": "In random cases without a gap, a second search, twice as hard and on another potential, changed the easiest direction's value by 0.03 eV on average (2% of the mean value), and by over 0.1 eV in 4 of 32, and the other direction's by 0.02 eV on average (1% of the mean value), and by over 0.1 eV in 3 of 32. In tests, mostly of metals' grain boundaries, a new search in a cell of about twice the area changed the easiest direction's value by 0.15 eV on average (8% of the mean value), and by over 0.1 eV in 7 of 12, and the other direction's by 0.13 eV on average (6% of the mean value), and by over 0.1 eV in 3 of 11. One ordered boundary or interface at 0 K isn't a real one, which is more disordered and has many routes. ", "lab_check": "This sort missed its lab check, of activation energies along wires' interfaces. Differences between liners or caps were off by 0.39 eV, or 128% of their measured size. Real liners and caps are often amorphous, and ours are crystals.", "clean_interface": {"method": "r²SCAN", "surface_cells_of_wire_and_partner": [3, 5], "angle_between_their_shortest_lattice_vectors_deg": 15.0, "wire_strain_percent": 0, "partner_principal_strains_percent": [3.5, -0.4], "wire_thickness_A": 12.2, "partner_thickness_A": 10.4, "wire_atoms_in_a_full_layer": 18, "wire_atoms_added_at_the_interface": 0, "wires_outer_layers": [{"atoms": 18, "spacing_from_the_partners_first_layer_A": 1.9}], "pairs_across_the_interface": {"Al-O": {"shortest_A": 1.76, "within_2.24_A": {"pairs_per_nm2": 16.7, "mean_A": 1.89}}, "Al-Si": {"shortest_A": 2.87}, "Cu-O": {"shortest_A": 3.07}, "Cu-Si": {"shortest_A": 4.09}}, "work_of_parting_one_layer_within_the_wire_J_m2": 2.42, "partner": "Every layer of it has distorted, by 0.38 to 1.07 Å.", "found_by": "learned potentials' searches over translations and the number of the wire's formula units, with the lowest forms relaxed in r²SCAN. The orientation and termination were chosen, and the interface was kept sharp."}, "doubts": ["Some of these results are doubtful; see the notes after them."], "in_the_perfect_crystal": [{"defect": "Cl in place of Cu, with one Cu vacancy", "searched": {"PET-MAD": {"starts": 111, "forms": 48, "paths": 224}, "r²SCAN": {"forms": 7, "paths": 4, "further_tops_looked_at": 10}}, "forms": [{"form": "A", "Cl": {"neighbours_A": {"Al": [2.32, 2.51, 2.54]}, "next_atom_beyond_those_A": 2.87, "Voronoi_volume_A3": 19.0, "from_the_nearest_Cu_site_A": 2.43}, "antisites": ["Al on Cu, 2.4 Å from the empty site"], "atoms_between_sites": ["Cl"], "element_of_the_empty_site": "Cu", "emptiest_Cu_site_before_it_was_emptied": {"neighbours_A": {"Cu": [2.4, 2.4], "Al": [2.56, 2.56, 2.56, 2.56, 2.56, 2.56, 2.56, 2.56]}, "next_atom_beyond_those_A": 4.24, "Voronoi_volume_A3": 12.1}, "nearest_atom_to_that_site_now_A": 2.17, "Cl_to_that_A": 2.43, "host_atoms_well_off_their_sites": 1, "over_the_lowest_form_eV": {"r²SCAN": 0.0}}, {"form": "B", "Cl": {"neighbours_A": {"Al": [2.31, 2.52, 2.54]}, "next_atom_beyond_those_A": 2.89, "Voronoi_volume_A3": 19.3, "from_the_nearest_Cu_site_A": 2.42}, "antisites": ["Al on Cu, 4.9 Å from the empty site"], "atoms_between_sites": ["Cl"], "element_of_the_empty_site": "Cu", "emptiest_Cu_site_before_it_was_emptied": {"neighbours_A": {"Cu": [2.4, 2.4], "Al": [2.56, 2.56, 2.56, 2.56, 2.56, 2.56, 2.56, 2.56]}, "next_atom_beyond_those_A": 4.24, "Voronoi_volume_A3": 12.1}, "nearest_atom_to_that_site_now_A": 2.35, "Cl_to_that_A": 2.42, "host_atoms_well_off_their_sites": 1, "over_the_lowest_form_eV": {"r²SCAN": 0.06}}, {"form": "C", "Cl": {"neighbours_A": {"Cu": [2.49, 3.09], "Al": [2.49, 2.63, 2.82, 2.86, 3.11]}, "next_atom_beyond_those_A": 3.2, "Voronoi_volume_A3": 18.7, "from_the_nearest_Cu_site_A": 2.01}, "antisites": ["Al on Cu, 4.9 Å from the empty site"], "atoms_between_sites": ["Cl"], "element_of_the_empty_site": "Cu", "emptiest_Cu_site_before_it_was_emptied": {"neighbours_A": {"Cu": [2.4, 2.4], "Al": [2.56, 2.56, 2.56, 2.56, 2.56, 2.56, 2.56, 2.56]}, "next_atom_beyond_those_A": 4.24, "Voronoi_volume_A3": 12.1}, "nearest_atom_to_that_site_now_A": 0.13, "Cl_to_that_A": 3.33, "host_atoms_well_off_their_sites": 1, "over_the_lowest_form_eV": {"r²SCAN": 0.17}}, {"form": "D", "Cl": {"neighbours_A": {"Al": [2.39, 2.39, 2.41]}, "next_atom_beyond_those_A": 2.76, "Voronoi_volume_A3": 18.2, "from_the_nearest_Cu_site_A": 2.72}, "antisites": ["Al on Cu, 2.6 Å from the empty site", "Al on Cu, 4.2 Å from the empty site"], "atoms_between_sites": ["Cl"], "element_of_the_empty_site": "Al", "emptiest_Cu_site_before_it_was_emptied": {"neighbours_A": {"Cu": [2.4, 2.4], "Al": [2.56, 2.56, 2.56, 2.56, 2.56, 2.56, 2.56, 2.56]}, "next_atom_beyond_those_A": 4.24, "Voronoi_volume_A3": 12.1}, "nearest_atom_to_that_site_now_A": 0.16, "Cl_to_that_A": 2.72, "host_atoms_well_off_their_sites": 2, "over_the_lowest_form_eV": {"r²SCAN": 1.19}}], "main_hops": [{"hop": 1, "between_forms": ["D", "B"], "atoms_that_move_A": [["Al", 2.33], ["Al", 2.24]], "Al_at_the_top": {"neighbours_A": {"Cu": [2.34, 2.44], "Al": [2.66, 2.67, 2.74, 2.8, 2.82, 2.84, 2.91], "Cl": [2.81]}, "next_atom_beyond_those_A": 3.84, "Voronoi_volume_A3": 15.4}, "top_over_its_two_ends_eV": {"r²SCAN": [0.11, 1.24]}, "top_over_the_lowest_form_eV": {"r²SCAN": 1.3}}, {"hop": 2, "between_forms": ["one that isn't listed", "one that isn't listed"], "atoms_that_move_A": [["Cl", 2.91]], "Cl_at_the_top": {"neighbours_A": {"Al": [2.25, 2.25]}, "next_atom_beyond_those_A": 2.94, "Voronoi_volume_A3": 20.4}, "top_over_the_lowest_form_eV": {"r²SCAN": 1.32}}, {"hop": 3, "between_forms": ["D", "C"], "atoms_that_move_A": [["Al", 2.31], ["Cl", 1.73]], "Cl_at_the_top": {"neighbours_A": {"Al": [2.4, 2.41, 2.41]}, "next_atom_beyond_those_A": 2.77, "Voronoi_volume_A3": 18.4}, "top_over_its_two_ends_eV": {"r²SCAN": [0.17, 1.19]}, "top_over_the_lowest_form_eV": {"r²SCAN": 1.37}}], "lowest_route_in_any_direction": {"hops_in_a_repeat": 20, "repeat_A": 4.8, "highest_hop": 3, "migration_barrier_eV": {"r²SCAN": 1.37, "PBEsol": 1.33, "RPBE": 1.17}}}], "at_the_interface": [{"defect": "Cl in place of Cu, with one Cu vacancy", "searched": {"PET-MAD": {"starts": 482, "paths": 283}, "r²SCAN": {"paths": 16, "further_tops_looked_at": 12}}, "main_hops": [{"hop": 1, "between_forms": ["D", "E"], "atoms_that_move_A": [["Cl", 3.36], ["Al", 1.39]], "Cl_at_the_top": {"height_A": -1.78, "neighbours_A": {"Al": [2.41, 2.43, 2.7, 2.77, 2.82], "O": [2.66]}, "next_atom_beyond_those_A": 3.2, "Voronoi_volume_A3": 19.6}, "top_over_its_two_ends_eV": {"r²SCAN": [1.55, 0.72]}, "top_over_the_lowest_form_eV": {"r²SCAN": 3.03}}], "lowest_route_along_[010]": {"highest_hop": 1, "migration_barrier_eV": {"r²SCAN": 3.03, "PBEsol": 2.61, "RPBE": 2.63}}, "lowest_route_along_[-100]": {"highest_hop": 1, "migration_barrier_eV": {"r²SCAN": 3.03, "PBEsol": 2.61, "RPBE": 2.63}}}], "result": {"in the perfect crystal": {"migration_barrier_eV": {"r²SCAN": 1.37, "PBEsol": 1.33, "RPBE": 1.17}}, "along [010]": {"migration_barrier_eV": {"r²SCAN": 3.03, "PBEsol": 2.61, "RPBE": 2.63}}, "along [-100]": {"migration_barrier_eV": {"r²SCAN": 3.03, "PBEsol": 2.61, "RPBE": 2.63}}, "segregation_energy_eV_negative_if_bound": {"r²SCAN": -3.18, "PBEsol": -2.83, "RPBE": -2.81}, "easiest_direction_less_the_perfect_crystal_eV": {"r²SCAN": 1.67, "PBEsol": 1.27, "RPBE": 1.46}, "with_the_segregation_energy_counted": {"about": "That difference plus the segregation energy is the change in the activation energy of the flux that this defect carries, while it's dilute and in equilibrium with the perfect crystal. A strongly bound one soon fills its sites, and then gains less. Another defect may carry more.", "easiest_direction_less_the_perfect_crystal_eV": {"r²SCAN": -1.51, "PBEsol": -1.56, "RPBE": -1.35}, "agreement": "The methods agree on the sign. In r²SCAN, PBEsol and RPBE that flux has a lower activation energy along the interface. They span 0.21 eV, or 13% of the largest."}, "log10_rates": {"about": "The common logarithm of (kT/h) exp(−E/kT), per second, with that migration barrier as E. The prefactor is assumed, and entropies and correlation are left out, so it may be off by a few powers of ten. It's for a defect that is already there.", "at_100_C": {"perfect crystal": {"r²SCAN": -5.6, "PBEsol": -5.1, "RPBE": -2.9, "spread": 2.7}}, "at_400_C": {"perfect crystal": {"r²SCAN": 2.9, "PBEsol": 3.2, "RPBE": 4.4, "spread": 1.5}}}}, "structures": {"of": "Cl in place of Cu, with one Cu vacancy, at the interface, relaxed in r²SCAN", "cell_A": [[6.0007, 6.0007, 0.0], [-12.0015, 6.0007, 0.0], [0.117, 0.6609, 22.6178]], "interface_at_z_A": 11.31, "symbols": "Al Al Al Al Al Al Al Al Al Al Al Al Si Si Si Si Si O O O O O O O O O O Cu Cu Cu Cu Cu Cu Al Al Al Al Al Al Al Al Al Al Al Al Al Al Al Al Al Al Al Al Al Al Al Al Al Al Al Al Al Al Al Al Al Al Al Al Al Al Al Al Al Al Al Al Al Al Al Al O O O O O O O O O O Si Si Si Si Si O O O O O O O O O O Si Si Si Si Si O O O O O O O O O O Si Si Si Si Si O O O O O O O O O O Si Si Si Si Si O O O O O O O O O O Cu Cu Cu Cu Cu Cu Cu Cu Cu Cu Cu Cu Cu Cu Cu Cu Cu Cu Cu Cu Cu Cu Cl", "lowest_form_A": [[-5.55, 5.51, 0.09], [-1.92, 8.59, 21.19], [-2.03, 5.48, 22.26], [-4.16, 9.25, 1.24], [-5.25, 11.64, 22.08], [-7.88, 6.96, 1.01], [-7.92, 4.22, 0.27], [0.62, 3.66, 0.05], [-0.19, 6.17, 0.82], [4.25, 6.04, 0.82], [3.24, 3.54, 0.2], [-3.19, 2.9, 22.27], [-8.95, 5.58, 20.03], [0.97, 8.28, 19.82], [-7.19, 10.13, 20.23], [-3.84, 6.82, 20.08], [-0.74, 3.49, 20.2], [-2.27, 10.51, 21.09], [2.0, 7.92, 21.02], [-5.87, 10.19, 21.18], [-2.44, 6.66, 20.94], [0.51, 3.32, 21.2], [-0.46, 8.73, 20.32], [-8.46, 9.69, 21.11], [-5.09, 6.61, 21.02], [-2.03, 3.93, 21.16], [-10.15, 6.34, 20.8], [-5.81, 2.96, 0.87], [-3.74, 4.12, 1.24], [-5.97, 8.11, 0.37], [-9.64, 8.01, 22.04], [0.27, 1.27, 0.82], [2.13, 6.31, 22.44], [-3.01, 8.56, 3.35], [-5.23, 4.76, 3.12], [-0.23, 7.76, 3.12], [-8.09, 5.71, 3.28], [2.72, 2.88, 3.13], [-5.05, 10.51, 3.36], [-6.14, 7.69, 3.1], [3.76, 5.66, 3.32], [-3.22, 2.85, 3.28], [0.81, 4.82, 3.02], [-0.33, 1.66, 3.13], [-2.24, 5.68, 2.89], [-6.17, 5.77, 5.51], [-2.13, 7.65, 5.64], [-3.18, 4.71, 5.5], [-5.17, 8.71, 5.63], [-6.25, 11.79, 5.47], [-8.18, 7.7, 5.36], [-3.25, 10.61, 5.51], [0.9, 2.76, 5.41], [-0.22, 5.8, 5.45], [-2.12, 1.7, 5.51], [2.76, 4.66, 5.6], [-5.11, 2.82, 5.53], [-3.26, 8.67, 7.98], [-5.06, 4.67, 7.92], [-0.25, 7.61, 7.8], [-7.99, 6.08, 7.48], [-9.24, 8.68, 7.86], [-5.17, 10.71, 7.79], [-6.08, 7.97, 8.24], [3.95, 5.87, 7.81], [-3.12, 2.82, 7.9], [0.9, 4.73, 7.79], [-0.07, 1.72, 7.94], [-2.12, 5.72, 7.91], [-5.67, 5.42, 10.47], [-1.95, 7.85, 10.47], [-1.6, 5.29, 10.89], [-5.34, 8.06, 10.9], [-5.0, 11.18, 10.62], [-7.86, 6.76, 10.1], [-7.47, 4.11, 9.15], [-10.23, 7.88, 10.93], [0.9, 4.2, 10.4], [-2.23, 2.55, 10.58], [3.1, 5.92, 11.1], [0.77, 8.74, 10.0], [-2.0, 9.08, 11.79], [2.37, 5.72, 12.65], [-6.15, 7.87, 12.46], [-2.61, 3.96, 11.85], [-11.2, 6.54, 11.88], [-5.14, 3.92, 11.47], [4.3, 7.21, 11.73], [-4.51, 9.67, 11.5], [-0.04, 5.05, 11.84], [-8.6, 7.54, 11.67], [-4.03, 4.11, 12.66], [-0.51, 0.84, 12.83], [-3.3, 9.44, 12.64], [0.87, 5.54, 13.12], [-7.65, 7.9, 12.98], [-3.35, 10.77, 13.54], [0.24, 6.92, 13.7], [-8.12, 9.32, 13.58], [-4.27, 5.6, 13.24], [-0.25, 2.17, 13.67], [-4.18, 3.02, 13.81], [5.24, 5.58, 13.77], [-3.6, 8.16, 13.56], [0.9, 4.42, 14.28], [-7.9, 6.83, 14.15], [-8.75, 5.62, 14.78], [1.01, 7.93, 14.71], [-7.38, 10.32, 14.62], [-3.86, 6.77, 14.3], [0.03, 3.22, 14.86], [-7.76, 4.66, 15.59], [2.07, 7.09, 15.57], [-6.22, 9.47, 15.37], [-2.51, 6.24, 15.01], [0.82, 2.48, 16.04], [-0.06, 8.66, 15.67], [3.59, 4.88, 15.7], [-5.02, 7.04, 15.38], [-1.37, 3.83, 15.36], [-9.91, 6.19, 15.77], [-0.9, 9.71, 16.55], [2.73, 5.97, 16.53], [-5.68, 8.22, 16.26], [-2.02, 5.13, 16.08], [-10.5, 7.27, 16.84], [-1.95, 8.94, 17.52], [1.58, 5.15, 17.33], [-6.87, 7.47, 17.07], [-3.31, 4.5, 16.81], [-11.65, 6.58, 17.75], [-5.89, 4.64, 17.4], [3.73, 6.79, 17.49], [-4.57, 8.82, 17.28], [-0.94, 5.88, 17.01], [-9.34, 7.9, 17.77], [-4.39, 4.65, 17.98], [4.94, 6.79, 18.55], [-3.37, 9.23, 18.24], [0.25, 5.69, 18.1], [-7.82, 7.78, 18.34], [-3.47, 10.76, 18.72], [0.73, 7.06, 18.78], [-7.16, 9.11, 18.96], [-4.02, 6.06, 18.68], [-1.08, 2.18, 19.34], [-4.24, 3.46, 19.03], [4.69, 5.62, 19.61], [-3.43, 8.4, 19.68], [-0.38, 4.69, 19.19], [-7.84, 6.62, 19.48], [-4.21, 6.74, 1.77], [-2.0, 7.81, 1.1], [-9.87, 5.68, 1.4], [-7.15, 9.7, 1.94], [1.92, 7.06, 1.81], [-1.16, 3.64, 1.75], [-7.13, 3.73, 4.34], [-4.17, 6.69, 4.36], [-7.16, 9.69, 4.39], [-10.21, 6.72, 4.06], [-1.15, 3.76, 4.25], [1.8, 6.77, 4.29], [-4.21, 6.7, 6.83], [-1.17, 9.75, 6.77], [-10.2, 6.71, 6.56], [-7.21, 9.72, 6.84], [1.85, 6.77, 6.74], [-1.13, 3.73, 6.63], [-3.98, 6.74, 9.36], [-10.0, 6.52, 8.96], [-1.04, 3.78, 9.01], [2.02, 6.8, 9.24], [-7.23, 10.4, 10.78]], "top_of_the_easiest_route_A": [[-5.55, 5.51, 0.09], [-1.92, 8.59, 21.19], [-2.03, 5.48, 22.26], [-4.16, 9.25, 1.24], [-5.25, 11.64, 22.08], [-7.88, 6.96, 1.01], [-7.92, 4.22, 0.27], [0.62, 3.66, 0.05], [-0.19, 6.17, 0.82], [4.25, 6.04, 0.82], [3.24, 3.54, 0.2], [-3.19, 2.9, 22.27], [-8.95, 5.58, 20.03], [0.97, 8.28, 19.82], [-7.19, 10.13, 20.23], [-3.84, 6.82, 20.08], [-0.74, 3.49, 20.2], [-2.27, 10.51, 21.09], [2.0, 7.92, 21.02], [-5.87, 10.19, 21.18], [-2.44, 6.66, 20.94], [0.51, 3.32, 21.2], [-0.46, 8.73, 20.32], [-8.46, 9.69, 21.11], [-5.09, 6.61, 21.02], [-2.03, 3.93, 21.16], [-10.15, 6.34, 20.8], [-5.81, 2.96, 0.87], [-3.74, 4.12, 1.24], [-5.97, 8.11, 0.37], [-9.64, 8.01, 22.04], [0.27, 1.27, 0.82], [2.13, 6.31, 22.44], [-3.06, 8.5, 3.34], [-5.22, 4.71, 3.06], [-0.21, 7.62, 3.1], [-8.06, 5.68, 3.25], [2.73, 2.78, 3.18], [-5.08, 10.44, 3.35], [-6.11, 7.64, 3.08], [3.78, 5.55, 3.32], [-3.21, 2.78, 3.25], [0.82, 4.7, 2.97], [-0.31, 1.54, 3.15], [-2.22, 5.59, 2.86], [-6.18, 5.65, 5.47], [-2.03, 7.43, 5.47], [-3.16, 4.6, 5.44], [-5.13, 8.6, 5.62], [-6.25, 11.71, 5.45], [-8.15, 7.53, 5.48], [-3.22, 10.51, 5.4], [0.92, 2.63, 5.44], [-0.13, 5.61, 5.43], [-2.11, 1.59, 5.5], [2.79, 4.53, 5.6], [-5.04, 2.7, 5.44], [-3.06, 8.58, 7.69], [-5.1, 4.58, 7.83], [-0.15, 7.48, 7.66], [-8.2, 5.47, 7.67], [-9.22, 8.46, 7.97], [-5.24, 10.62, 7.7], [-6.32, 7.37, 7.79], [3.98, 5.64, 7.92], [-3.14, 2.7, 7.88], [0.95, 4.54, 7.78], [-0.06, 1.55, 7.97], [-2.11, 5.59, 7.83], [-5.91, 5.38, 10.32], [-1.74, 7.42, 9.86], [-1.59, 5.08, 10.86], [-5.29, 7.58, 11.7], [-5.75, 11.02, 10.84], [-7.97, 7.08, 9.98], [-8.59, 4.59, 10.31], [-10.41, 7.74, 10.94], [0.93, 4.1, 10.36], [-2.36, 2.4, 10.58], [3.54, 5.55, 10.99], [0.85, 8.64, 10.01], [-2.62, 10.06, 11.98], [2.43, 5.44, 12.37], [-6.47, 7.41, 12.96], [-2.7, 3.94, 11.81], [-11.3, 6.53, 12.04], [-5.25, 3.88, 11.43], [4.21, 7.21, 11.8], [-5.19, 9.62, 12.01], [-0.04, 4.94, 11.78], [-8.68, 7.75, 11.59], [-4.13, 4.05, 12.61], [-0.64, 0.86, 12.92], [-3.82, 9.57, 12.88], [0.98, 5.39, 13.0], [-8.0, 7.77, 13.08], [-3.88, 10.29, 14.31], [0.36, 6.76, 13.63], [-8.24, 9.24, 13.71], [-4.37, 5.46, 13.37], [-0.46, 2.15, 13.83], [-4.19, 2.9, 13.72], [5.09, 5.54, 13.81], [-3.78, 7.9, 13.09], [1.0, 4.29, 14.17], [-8.8, 6.69, 13.96], [-9.02, 5.49, 14.99], [0.98, 7.87, 14.64], [-7.49, 10.29, 14.67], [-3.89, 6.71, 14.26], [0.07, 3.22, 14.9], [-7.64, 4.83, 15.47], [2.02, 7.13, 15.61], [-6.31, 9.49, 15.44], [-2.48, 6.33, 14.94], [0.88, 2.45, 16.05], [-0.16, 8.65, 15.49], [3.5, 4.88, 15.75], [-4.94, 7.18, 15.38], [-1.23, 3.99, 15.46], [-9.9, 6.06, 16.2], [-0.91, 9.75, 16.41], [2.66, 5.98, 16.56], [-5.72, 8.26, 16.3], [-2.0, 5.25, 16.08], [-10.52, 7.31, 17.01], [-2.02, 9.03, 17.37], [1.46, 5.16, 17.29], [-6.9, 7.46, 17.06], [-3.3, 4.59, 16.75], [-11.72, 6.69, 17.89], [-5.86, 4.58, 17.31], [3.65, 6.78, 17.54], [-4.64, 8.84, 17.35], [-1.03, 6.06, 17.08], [-9.36, 8.0, 17.9], [-4.38, 4.64, 17.95], [4.85, 6.81, 18.61], [-3.38, 9.25, 18.22], [0.18, 5.72, 18.11], [-7.81, 7.79, 18.37], [-3.49, 10.76, 18.74], [0.74, 7.03, 18.83], [-7.11, 9.1, 18.98], [-4.05, 6.04, 18.69], [-1.2, 2.19, 19.41], [-4.24, 3.43, 18.98], [4.62, 5.61, 19.64], [-3.38, 8.38, 19.64], [-0.42, 4.65, 19.14], [-7.82, 6.61, 19.47], [-4.17, 6.71, 1.74], [-2.0, 7.81, 1.08], [-9.88, 5.69, 1.42], [-7.17, 9.64, 1.95], [1.93, 6.99, 1.81], [-1.16, 3.51, 1.73], [-7.1, 3.63, 4.17], [-4.16, 6.58, 4.3], [-7.15, 9.57, 4.39], [-10.19, 6.63, 4.09], [-1.13, 3.64, 4.23], [1.82, 6.65, 4.28], [-4.14, 6.57, 6.75], [-1.09, 9.56, 6.54], [-10.18, 6.58, 6.61], [-7.22, 9.54, 6.83], [1.91, 6.62, 6.75], [-1.11, 3.59, 6.62], [-1.1, 9.51, 8.91], [-10.14, 6.16, 9.14], [-1.07, 3.61, 9.0], [2.07, 6.6, 9.27], [-5.2, 8.64, 9.53]]}, "notes_on_the_results": {"doubts": ["For Cl in place of Cu, with one Cu vacancy, at the interface: its route along [010] passes a form with an atom on another element's site, and such routes weren't sought systematically.", "For Cl in place of Cu, with one Cu vacancy, at the interface: its route along [-100] passes a form with an atom on another element's site, and such routes weren't sought systematically.", "For Cl in place of Cu, with one Cu vacancy, in the perfect crystal: its lowest form has an atom on another element's site, and might come apart. Such forms weren't sought systematically, so other cells may have one that was missed. The relaxed hops of its routes don't pass that form, so its barriers assume equilibrium between the forms, and leaving it may take more.", "For Cl in place of Cu, with one Cu vacancy, in the perfect crystal: its route in any direction passes a form with an atom on another element's site, and such routes weren't sought systematically.", "At the interface a lone Cu vacancy's lowest form has antisites in r²SCAN. Those weren't sought systematically beside the guest, so the pair may be only metastable, and its values don't compare with that vacancy's."]}, "run_times": ["search for forms and paths on the learned potential PET-MAD (174 atoms): 13,661 s on 16 vCPUs (AMD EPYC).", "r²SCAN relaxations of forms, paths and saddles in the DFT code, 19 runs (174 atoms): 18 to 396 s each on one H100.", "force constants on the learned potential PET-MAD, from which DFT's optimiser starts, 16 runs (174 atoms): 44 to 723 s each on 8 vCPUs (AMD EPYC, Intel Xeon).", "search for forms and paths on the learned potential PET-MAD, 18 runs (95 to 174 atoms): 3 to 3,875 s each on 8 vCPUs (AMD EPYC, Intel Xeon).", "r²SCAN single point, with a search for lower electronic states, in the DFT code, 6 runs (174 atoms): 37 to 48 s each on one H100.", "PBEsol stresses of the perfect crystal, for its lattice, in the DFT code (6 atoms): 51 s on 16 vCPUs (AMD EPYC).", "PBEsol single point, with a search for lower electronic states, in the DFT code, 3 runs (174 atoms): 22 to 27 s each on one H100.", "RPBE stresses of the perfect crystal, for its lattice, in the DFT code (6 atoms): 49 s on 16 vCPUs (AMD EPYC).", "RPBE single point, with a search for lower electronic states, in the DFT code, 3 runs (174 atoms): 23 to 27 s each on one H100.", "r²SCAN single point, with a search for lower electronic states, in the DFT code (175 atoms): 35 s on one H200.", "PBEsol single point, with a search for lower electronic states, in the DFT code (175 atoms): 23 s on one H200.", "RPBE single point, with a search for lower electronic states, in the DFT code (175 atoms): 29 s on one H200.", "r²SCAN relaxations of forms, paths and saddles in the DFT code, 13 runs (95 atoms): 57 to 533 s each on 8 vCPUs (AMD EPYC 9755, Intel Xeon, Intel Xeon 6975P-C).", "r²SCAN single point, with a search for lower electronic states, in the DFT code, 8 runs (95 to 96 atoms): 243 to 736 s each on 8 vCPUs (AMD EPYC, AMD EPYC 9755, Intel Xeon).", "PBEsol single point, with a search for lower electronic states, in the DFT code, 4 runs (95 to 96 atoms): 218 to 347 s each on 8 vCPUs (AMD EPYC 9755, Intel Xeon).", "RPBE single point, with a search for lower electronic states, in the DFT code, 4 runs (95 to 96 atoms): 225 to 609 s each on 8 vCPUs (AMD EPYC 9755, Intel Xeon)."]}